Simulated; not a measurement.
{"formula": "EuY3S6", "space_group": "P2_1/m", "property": "relaxed structure and formation energy", "method": {"name": "r²SCAN", "program": "dft", "known_error": "On compounds other than oxides and halides in our tests, it missed measured formation enthalpies by 0.06 eV per atom and volumes by 1.6% on average. Its competing phases and elements may have used any of our builds. Put on one zero, their energies agreed within 0.13 meV per atom in nine of ten, but about one magnetic run in fifty ended in another state."}, "notes": ["A learned potential took the relaxation's first steps, and DFT finished it. No distortion of lower symmetry was looked for, except any that an order of spins or orbitals brings, so the crystal may be unstable against one.", "The hull is built from a list of measured and predicted phases of these elements, in the same method. Most of those were relaxed by a learned potential and then loosely by DFT, which in a few left the potential's cell as it was.", "In our tests the cohesive energies of 22 transition metals missed by 0.4 eV per atom on average, and a compound carries its elements' errors in proportion.", "The states at the Fermi level are averaged over about 0.1 eV.", "A label such as Y1 counts that element's sites, in the structure's order.", "Our list of phases has no other structure of this formula, so none was compared.", "r²SCAN puts Eu's filled 4f levels too high, which narrows the gap of a compound of divalent Eu or closes it, and its volume can be 5% too small.", "r²SCAN can choose the wrong magnetic order in a metal."], "caution": "Some of these results are doubtful; see the notes after them.", "values": {"formation_energy_eV_per_atom": -2.289, "energy_above_hull_meV_per_atom": 34, "cohesive_energy_eV_per_atom": 5.52, "band_gap_eV": 0.0, "states_at_fermi_level_per_eV_per_atom": 0.54, "unenhanced_sommerfeld_coefficient_mJ_per_K2_per_mol_of_atoms": 1.26, "density_g_per_cm3": 4.27, "volume_Å3_per_atom": 23.77, "magnetic_order": "ferromagnetic", "kind_of_order_is_decided_in_this_method": false, "net_moment_μB_per_formula_unit": 6.19, "dimensions_of_bonding": 3, "is_polar": false, "nearest_neighbours_Å": {"Y–S": 2.68, "Eu–S": 2.89}, "neighbours": {"Eu": "8 S at 2.89 to 3.09 Å", "Y1 and Y2": "6 S at 2.68 to 2.78 Å [YS₆ octahedron, angles 83 to 97°]", "Y3": "7 S at 2.70 to 2.91 Å", "S1": "3 Eu (2 at 2.89 and 1 at 2.97 Å) and 2 Y at 2.90 Å", "S2 and S3": "4 Y at 2.68 to 2.91 Å", "S4": "3 Y (2 at 2.78 and 1 at 2.87 Å) and 2 Eu at 3.03 Å", "S5": "3 Y (2 at 2.68 and 1 at 2.71 Å) and 1 Eu at 2.99 Å", "S6": "3 Y (1 at 2.72 and 2 at 2.77 Å) and 2 Eu at 3.09 Å"}, "shortest_distances_of_other_pairs_Å": {"Eu–Y": 3.93, "Y–Y": 3.99, "Eu–Eu": 3.99}, "lowest_mixture_of_other_formulas": [{"formula": "Y2S3", "space_group": "Ia-3", "share_of_atoms": 0.625, "formation_energy_eV_per_atom": -2.408, "structure_is_by_analogy": true}, {"formula": "Eu2YS4", "space_group": "Pnma", "share_of_atoms": 0.35, "formation_energy_eV_per_atom": -2.335, "structure_is_by_analogy": true}, {"formula": "S", "share_of_atoms": 0.025}], "energy_above_that_mixture_meV_per_atom": 34}, "structure": {"cell": {"a": 11.052, "b": 3.99, "c": 11.365, "beta": 108.47}, "sites": [["Eu", "2e", 0.047, 0.25, 0.1909], ["Y", "2e", 0.1601, 0.25, 0.5844], ["Y", "2e", 0.4373, 0.25, 0.333], ["Y", "2e", 0.6815, 0.25, 0.0024], ["S", "2e", 0.1197, 0.25, 0.9607], ["S", "2e", 0.3967, 0.25, 0.5609], ["S", "2e", 0.4769, 0.25, 0.1124], ["S", "2e", 0.738, 0.25, 0.7727], ["S", "2e", 0.802, 0.25, 0.2507], ["S", "2e", 0.917, 0.25, 0.5931]], "relaxed_in": "r²SCAN", "before_relaxation": {"source": "a guess, made by putting other elements into another crystal's structure, and relaxing or resizing it with learned potentials", "space_group": "P2_1/m", "cell": {"a": 11.088, "b": 3.995, "c": 11.369, "beta": 108.64}, "sites": [["Eu", "2e", 0.0479, 0.25, 0.1924], ["Y", "2e", 0.1605, 0.25, 0.5857], ["Y", "2e", 0.4391, 0.25, 0.3325], ["Y", "2e", 0.6818, 0.25, 0.001], ["S", "2e", 0.1179, 0.25, 0.9622], ["S", "2e", 0.3951, 0.25, 0.5599], ["S", "2e", 0.4766, 0.25, 0.1118], ["S", "2e", 0.736, 0.25, 0.7703], ["S", "2e", 0.8027, 0.25, 0.2498], ["S", "2e", 0.9177, 0.25, 0.5929]]}}, "notes_on_the_results": {"notes": ["Through its 8 S, Eu shares faces with 2 Eu and 1 Y, edges with 2 Eu and 6 Y, and corners with 6 Y. Through its 6 S, Y1 shares edges with 3 Eu and 4 Y, and corners with 2 Eu and 5 Y (Y–S–Y 120 to 130°). Through its 6 S, Y2 shares edges with 1 Eu and 6 Y, and corners with 2 Eu and 4 Y (Y–S–Y 120 to 141°). Through its 7 S, Y3 shares a face with 1 Eu, edges with 2 Eu and 6 Y, and corners with 2 Eu and 3 Y.", "The formation energy is relative to distorted bcc Eu (antiferromagnetic in r²SCAN), hcp Y (ferromagnetic in r²SCAN, unlike the real metal; the moments lower that metal by about 40 meV per Y atom) and orthorhombic S₈.", "The Y₂S₃ in the mixture lies 9 meV per atom below a measured form, which is in space group P2_1/m (COD 4030479).", "The relaxed crystal is itself among the listed phases, one built by analogy with a form of NdY₃S₆.", "The magnetic order is undecided, since the lowest states are too close to rank with confidence."]}, "run_times": {"relaxation_and_ground_state": ["The learned potential PET-OMat, first guess at the structure, which DFT may not use (20 atoms): 7 s on 4 vCPUs (AMD EPYC).", "r²SCAN single point (20 atoms, 24 k-points, spin-polarised): 25 s on 4 vCPUs (Intel Xeon).", "r²SCAN single point, 13 runs (spin-polarised): from 11 s (20 atoms, 72 k-points, light settings) to 2.4 min (40 atoms, 96 k-points) on 16 vCPUs, summing to 8.8 min.", "r²SCAN relaxation, 2 runs (spin-polarised): 47 s (20 atoms, 90 k-points, 5 steps) and 63 s (40 atoms, 42 k-points, 4 steps) on 16 vCPUs (Intel Xeon).", "r²SCAN single point with band energies, 2 runs (20 atoms, 192 k-points, spin-polarised): 43 s (bands at 5 k-points) and 66 s (bands at 166 k-points) on 16 vCPUs (Intel Xeon).", "Together these used 3.4 vCPU-hours."]}}